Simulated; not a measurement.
{"formula": "Ca6PdAg5", "space_group": "Cmmm", "property": "Bader charges", "method": {"name": "r²SCAN, with Bader's analysis of the density", "program": "our DFT code", "known_error": "In our tests on over 100 crystals, our DFT code's and VASP's mean charges of an element differed by 0.01 e in the median, and by about 0.3 e at most, in perchlorates, where our DFT code's match a calculation with all the electrons."}, "notes": ["A Bader charge is not an oxidation state: in a salt it's usually smaller, and in an alloy it also counts how the atoms share the space.", "Our own script averages the atoms' charges, and gives any maximum of the density on a bond between two like atoms of a non-metal or metalloid to those atoms.", "Electrons between the atoms, as in an electride, count as an atom's unless the density has a maximum there."], "values": {"mean_charges_e": {"Ca": 1.34, "Pd": -1.64, "Ag": -1.27}, "mean_basin_volumes_Å3": {"Ca": 14.8, "Pd": 34.7, "Ag": 33.8}}, "structure": {"cell": {"a": 5.174, "b": 15.496, "c": 7.306}, "sites": [["Ca", "4k", 0, 0, 0.2424], ["Ca", "8n", 0, 0.3373, 0.2465], ["Pd", "2b", 0.5, 0, 0], ["Ag", "2c", 0.5, 0, 0.5], ["Ag", "4i", 0, 0.1699, 0], ["Ag", "4j", 0, 0.1682, 0.5]], "relaxed_in": "r²SCAN", "starting_structure": "a calculated one from the Alexandria database"}, "ground_state": {"method": "r²SCAN", "program": "our DFT code", "energy_above_hull_meV_per_atom": 32, "magnetic_order": "none"}, "run_times": {"this_property": ["Our DFT code, r²SCAN single point with Bader charges (12 atoms, 320 k-points): 15 s on 16 vCPUs (AMD EPYC)."]}}